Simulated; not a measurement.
{"formula": "CaReN2", "space_group": "P4/mmm", "property": "plasma frequency and Fermi velocity", "method": {"name": "r²SCAN", "program": "The DFT code and BoltzTraP2 26.3.1", "known_error": "In our tests on 28 metals, its plasma frequencies missed the measured ones by 13% in the median and were mostly too high, most of all in the magnets Fe and FeSn, at 1.7 and 2.6 times the measured."}, "notes": ["BoltzTraP2 interpolated the bands from 366 irreducible k-points. The sums over the Fermi surface are at 300 K, without spin–orbit coupling. The plasma frequency is Drude's, unscreened. All electrons are taken to have one mean free path λ, which isn't calculated. Correlations that make electrons heavier are left out."], "values": {"plasma_frequency_eV": 6.67, "rms_fermi_velocity_1e5_m_per_s": 9.1, "resistivity_times_mean_free_path_1e-16_ohm_m2": 10.1, "lowest_plasma_frequency_eV": 4.65, "highest_plasma_frequency_eV": 7.48, "resistivity_times_mean_free_path_along_best_axis_1e-16_ohm_m2": 7.99, "resistivity_times_mean_free_path_along_worst_axis_1e-16_ohm_m2": 21.4}, "structure": {"cell": {"a": 3.907, "c": 3.243}, "sites": [["Ca", "1a", 0, 0, 0], ["Re", "1d", 0.5, 0.5, 0.5], ["N", "2e", 0, 0.5, 0.5]], "relaxed_in": "r²SCAN", "starting_structure": "a calculated one from the Alexandria database"}, "ground_state": {"method": "r²SCAN", "program": "dft", "energy_above_hull_meV_per_atom": 0, "magnetic_order": "none"}, "notes_on_the_results": {"notes": ["The plasma frequency is 7.48 eV in the ab plane and 4.65 along c, with a root mean square of 6.67. On their own k-mesh, these sums have 0.25 states per eV and atom at the Fermi level.", "The resistivity times λ is 7.99 × 10⁻¹⁶ Ω m² in the ab plane and 21.4 along c, with a harmonic mean of 10.1."]}, "run_times": {"this_property": ["r²SCAN single point with band energies, 3 runs (4 atoms, 864 k-points): from 8 s (bands at 144 k-points) to 12 s (bands at 320 k-points) on 4 vCPUs (Intel Xeon), summing to 28 s.", "BoltzTraP2, band interpolation and Boltzmann transport, 2 runs (4 atoms, 5 bands): 10 s (144 irreducible k-points) and 12 s (366 irreducible k-points) on 4 vCPUs (Intel Xeon).", "Together these used 3.3 vCPU-minutes."]}}